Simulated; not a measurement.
{"formula": "LaCr2B6", "space_group": "Immm", "property": "magnetic moments under pressure", "method": {"name": "r²SCAN, from cells of slightly less and more volume with the shape and atoms relaxed, at 0 K", "program": "dft", "known_error": "In our tests of r²SCAN on three strongly magnetic metals, the net moment's fall with pressure was within 12% of the measured one in two of them, but three times too small in YFe₂, and in 29 crystals whose d ln m/d ln V was 1 or more, another meta-GGA found no magnetic order in half, and typically differed by a factor of two in the rest."}, "notes": ["The remaining notes are on the crystal's structure and ground state.", "r²SCAN puts the magnetic metals Cr, Fe and Co too low in energy beside many of their compounds, so one that has been made can seem unstable, most of all where that element is among its competing phases.", "r²SCAN can give a metal moments that are too large, or that the real one lacks, and can choose the wrong order."], "values": {"log_moment_slope_with_log_volume": 4.65, "hydrostatic_bulk_modulus_GPa": 191}, "structure": {"cell": {"a": 3.12, "b": 6.688, "c": 8.368}, "sites": [["La", "2a", 0, 0, 0], ["Cr", "4j", 0.5, 0, 0.3451], ["B", "4h", 0, 0.1371, 0.5], ["B", "8l", 0, 0.2329, 0.3022]], "relaxed_in": "r²SCAN", "starting_structure": "a calculated one, made by putting other elements into a structure from the Materials Project or the Crystallography Open Database and relaxing it with the learned potential PET-OMat"}, "ground_state": {"method": "r²SCAN", "program": "dft", "energy_above_hull_meV_per_atom": 28, "magnetic_order": "antiferromagnetic"}, "notes_on_the_results": {"notes": ["With 2% less and more volume (steps of 0.02 in ln V), and the shape and atoms relaxed, in the same magnetic order, the pressure changes by +3.97 and −3.67 GPa, which is a bulk modulus of 191 GPa. Each 1% of volume changes a by 0.39%, b by 0.37% and c by 0.24%.", "The integral of the spin density's size, which is 0.37 μB per atom, changes by −9.63% when squeezed and by +8.95% when stretched, so d ln m/d ln V is 4.65."]}, "run_times": {"this_property": ["r²SCAN relaxation in a fixed cell, 7 runs (18 atoms, 504 k-points, spin-polarised): from 26 s (2 steps) to 44 s (4 steps) on 16 vCPUs (AMD EPYC), summing to 4.0 min."]}}